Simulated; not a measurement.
{"series": "Core levels of the products of the adsorption of Pt(MeCp)Me3 on the close-packed faces of bare metals", "what_changes": "the metal", "about": "These values are gathered from the members' own records, and the series may have further members that aren't given here. A pair of members is compared in the methods that have both. The methods disagree on it if two put it in opposite orders, each by more than any stated margin, and it's otherwise too close to tell if one is within that margin. Signs are counted likewise. A percentage is null where the mean size is within the margin. Agreement between methods doesn't show that they're right.", "quantities": [{"quantity": "Pt 4f7/2 binding energy from the Fermi level, in eV", "methods_and_checks": ["Plane-wave PAW DFT in VASP 6.6.1, as the difference of total energies with and without a core hole, corrected on a surface for the hole's periodic images. Each functional takes the same structure, which r²SCAN+rVV10 in our DFT code relaxed, mostly from a learned potential's proposal. Each element's binding energies are tied to one measured line, so the functionals' agreement on their size shows little, and it's their changes between members that test them. The runs have a frozen core, and on our test molecules r²SCAN's 2p shifts of Al, Si, P and S were on average 6 to 7% larger than all-electron PySCF's, by up to 0.6 eV, and some metals' were off by as large a share or more. A small shift whose initial- and final-state parts nearly cancel can be off by a larger one. A member with unlike atoms of an element gives the sort that its note names. Unless the quantity names an element, that atom can be of another element from one member to the next, as the one that binds comes first. Outside metals each face has its own zero, its vacuum level, so a change of binding energy between faces includes that of their potentials, and spectra wouldn't show it as it stands. Members can differ in their site and coverage, and their own records have the known errors."], "members": [{"member": "bare Al(111)", "note": "4f7/2 of Pt in C3H9Pt, bonded to 3 C, and to 4 Al of the surface; its sort is unchecked against measurements", "r²SCAN": 72.89, "RPBE": 72.69, "PBEsol": 72.61}, {"member": "bare Co(0001)", "note": "4f7/2 of Pt in C7H10Pt, bonded to 3 C, and to 3 Co of the surface; its sort is unchecked against measurements", "r²SCAN": 71.41, "RPBE": 71.33, "PBEsol": 71.29}, {"member": "bare Ru(0001)", "note": "4f7/2 of Pt in C2H6Pt, bonded to 2 C, and to 3 Ru of the surface; its sort is unchecked against measurements", "r²SCAN": 71.84, "RPBE": 71.67, "PBEsol": 71.6}, {"member": "bare Ta(110)", "note": "4f7/2 of Pt in C8H13Pt, bonded to 3 C, and to 4 Ta of the surface; its sort is unchecked against measurements", "r²SCAN": 72.46, "RPBE": 72.31, "PBEsol": 72.23}, {"member": "bare W(110)", "note": "4f7/2 of Pt in C8H13Pt, bonded to 4 C, and to 4 W of the surface; its sort is unchecked against measurements", "r²SCAN": 72.6, "RPBE": 72.45, "PBEsol": 72.37}], "agreement": {"margin": 0.1, "all methods": {"on_each_member's_sign": {"agree": 5, "disagree": 0}, "on_each_pair's_order": {"agree": 10, "disagree": 0}}, "RPBE against r²SCAN": {"on_each_member's_sign": {"agree": 5, "disagree": 0}, "on_each_pair's_order": {"agree": 10, "disagree": 0}, "mean_difference": -0.15, "mean_absolute_difference_as_percent_of_the_mean_size": 0.2, "mean_absolute_difference_in_changes_between_members_as_percent_of_their_mean_size": 7.0}, "PBEsol against r²SCAN": {"on_each_member's_sign": {"agree": 5, "disagree": 0}, "on_each_pair's_order": {"agree": 10, "disagree": 0}, "mean_difference": -0.22, "mean_absolute_difference_as_percent_of_the_mean_size": 0.3, "mean_absolute_difference_in_changes_between_members_as_percent_of_their_mean_size": 8.9}}}, {"quantity": "shift from free Pt(MeCp)Me3's Pt bonded to 8 C, in eV", "methods_and_checks": ["Plane-wave PAW DFT in VASP 6.6.1, as the difference of total energies with and without a core hole, corrected on a surface for the hole's periodic images. Each functional takes the same structure, which r²SCAN+rVV10 in our DFT code relaxed, mostly from a learned potential's proposal. Each element's binding energies are tied to one measured line, so the functionals' agreement on their size shows little, and it's their changes between members that test them. The runs have a frozen core, and on our test molecules r²SCAN's 2p shifts of Al, Si, P and S were on average 6 to 7% larger than all-electron PySCF's, by up to 0.6 eV, and some metals' were off by as large a share or more. A small shift whose initial- and final-state parts nearly cancel can be off by a larger one. A member with unlike atoms of an element gives the sort that its note names. Unless the quantity names an element, that atom can be of another element from one member to the next, as the one that binds comes first. Outside metals each face has its own zero, its vacuum level, so a change of binding energy between faces includes that of their potentials, and spectra wouldn't show it as it stands. Members can differ in their site and coverage, and their own records have the known errors."], "members": [{"member": "bare Al(111)", "note": "4f7/2 of Pt in C3H9Pt, bonded to 3 C, and to 4 Al of the surface; counted from free Pt(MeCp)Me3's Pt bonded to 8 C; its sort is unchecked against measurements", "r²SCAN": -2.03, "RPBE": -2.06, "PBEsol": -2.0}, {"member": "bare Co(0001)", "note": "4f7/2 of Pt in C7H10Pt, bonded to 3 C, and to 3 Co of the surface; counted from free Pt(MeCp)Me3's Pt bonded to 8 C; its sort is unchecked against measurements", "r²SCAN": -2.57, "RPBE": -2.61, "PBEsol": -2.31}, {"member": "bare Ru(0001)", "note": "4f7/2 of Pt in C2H6Pt, bonded to 2 C, and to 3 Ru of the surface; counted from free Pt(MeCp)Me3's Pt bonded to 8 C; its sort is unchecked against measurements", "r²SCAN": -2.11, "RPBE": -2.19, "PBEsol": -1.93}, {"member": "bare Ta(110)", "note": "4f7/2 of Pt in C8H13Pt, bonded to 3 C, and to 4 Ta of the surface; counted from free Pt(MeCp)Me3's Pt bonded to 8 C; its sort is unchecked against measurements", "r²SCAN": -1.64, "RPBE": -1.75, "PBEsol": -1.59}, {"member": "bare W(110)", "note": "4f7/2 of Pt in C8H13Pt, bonded to 4 C, and to 4 W of the surface; counted from free Pt(MeCp)Me3's Pt bonded to 8 C; its sort is unchecked against measurements", "r²SCAN": -1.48, "RPBE": -1.59, "PBEsol": -1.42}], "agreement": {"margin": 0.1, "all methods": {"on_each_member's_sign": {"agree": 5, "disagree": 0}, "on_each_pair's_order": {"agree": 9, "disagree": 0, "too_close_to_tell": 1}}, "RPBE against r²SCAN": {"on_each_member's_sign": {"agree": 5, "disagree": 0}, "on_each_pair's_order": {"agree": 9, "disagree": 0, "too_close_to_tell": 1}, "mean_difference": -0.074, "mean_absolute_difference_as_percent_of_the_mean_size": 3.8, "mean_absolute_difference_in_changes_between_members_as_percent_of_their_mean_size": 8.7}, "PBEsol against r²SCAN": {"on_each_member's_sign": {"agree": 5, "disagree": 0}, "on_each_pair's_order": {"agree": 9, "disagree": 0, "too_close_to_tell": 1}, "mean_difference": 0.116, "mean_absolute_difference_as_percent_of_the_mean_size": 5.9, "mean_absolute_difference_in_changes_between_members_as_percent_of_their_mean_size": 22.3}}}, {"quantity": "C 1s binding energy from the Fermi level, in eV", "methods_and_checks": ["Plane-wave PAW DFT in VASP 6.6.1, as the difference of total energies with and without a core hole, corrected on a surface for the hole's periodic images. Each functional takes the same structure, which r²SCAN+rVV10 in our DFT code relaxed, mostly from a learned potential's proposal. Each element's binding energies are tied to one measured line, so the functionals' agreement on their size shows little, and it's their changes between members that test them. The runs have a frozen core, and on our test molecules r²SCAN's 2p shifts of Al, Si, P and S were on average 6 to 7% larger than all-electron PySCF's, by up to 0.6 eV, and some metals' were off by as large a share or more. A small shift whose initial- and final-state parts nearly cancel can be off by a larger one. A member with unlike atoms of an element gives the sort that its note names. Unless the quantity names an element, that atom can be of another element from one member to the next, as the one that binds comes first. Outside metals each face has its own zero, its vacuum level, so a change of binding energy between faces includes that of their potentials, and spectra wouldn't show it as it stands. Members can differ in their site and coverage, and their own records have the known errors."], "members": [{"member": "bare Al(111)", "note": "1s of C in C6H7, bonded to H and 2 C, and to Al of the surface; its sort is unchecked against measurements", "r²SCAN": 284.92, "RPBE": 284.86, "PBEsol": 284.94}, {"member": "bare Co(0001)", "note": "1s of C in CH3, bonded to 3 H, and to 3 Co of the surface; its sort is unchecked against measurements", "r²SCAN": 283.56, "RPBE": 283.66, "PBEsol": 283.71}, {"member": "bare Ru(0001)", "note": "1s of C in CH3, bonded to 3 H, and to 3 Ru of the surface; its sort is unchecked against measurements", "r²SCAN": 284.21, "RPBE": 284.27, "PBEsol": 284.33}, {"member": "bare Ta(110)", "note": "1s of C in C8H13Pt, bonded to H and 2 C, and to 3 Ta of the surface; its sort is unchecked against measurements", "r²SCAN": 284.14, "RPBE": 284.24, "PBEsol": 284.37}, {"member": "bare W(110)", "note": "1s of C in CH3, bonded to 3 H, and to 3 W of the surface; its sort is unchecked against measurements", "r²SCAN": 284.14, "RPBE": 284.2, "PBEsol": 284.25}]}, {"quantity": "shift from free Pt(MeCp)Me3's C bonded to H, 2 C and Pt, in eV", "methods_and_checks": ["Plane-wave PAW DFT in VASP 6.6.1, as the difference of total energies with and without a core hole, corrected on a surface for the hole's periodic images. Each functional takes the same structure, which r²SCAN+rVV10 in our DFT code relaxed, mostly from a learned potential's proposal. Each element's binding energies are tied to one measured line, so the functionals' agreement on their size shows little, and it's their changes between members that test them. The runs have a frozen core, and on our test molecules r²SCAN's 2p shifts of Al, Si, P and S were on average 6 to 7% larger than all-electron PySCF's, by up to 0.6 eV, and some metals' were off by as large a share or more. A small shift whose initial- and final-state parts nearly cancel can be off by a larger one. A member with unlike atoms of an element gives the sort that its note names. Unless the quantity names an element, that atom can be of another element from one member to the next, as the one that binds comes first. Outside metals each face has its own zero, its vacuum level, so a change of binding energy between faces includes that of their potentials, and spectra wouldn't show it as it stands. Members can differ in their site and coverage, and their own records have the known errors."], "members": [{"member": "bare Al(111)", "note": "1s of C in C6H7, bonded to H and 2 C, and to Al of the surface; counted from free Pt(MeCp)Me3's C bonded to H, 2 C and Pt (the mean of 2 such atoms, at 290.23 eV in r²SCAN, which lie from 290.20 to 290.27); its sort is unchecked against measurements. Of its like atoms that share a line, only the one with the hole gives the shift. They differ in the gas, so a step to another member can include a change of atom.", "r²SCAN": -1.24, "RPBE": -1.34, "PBEsol": -1.31}, {"member": "bare Co(0001)", "note": "1s of C in C7H10Pt, bonded to H and 2 C, and to 2 Co of the surface; counted from free Pt(MeCp)Me3's C bonded to H, 2 C and Pt (the mean of 2 such atoms, at 290.23 eV in r²SCAN, which lie from 290.20 to 290.27); its sort is unchecked against measurements", "r²SCAN": -1.04, "RPBE": -1.1, "PBEsol": -0.85}, {"member": "bare Ru(0001)", "note": "1s of C in C6H7, bonded to H and 2 C, and to Ru of the surface; counted from free Pt(MeCp)Me3's C bonded to H, 2 C and Pt (the mean of 2 such atoms, at 290.23 eV in r²SCAN, which lie from 290.20 to 290.27); its sort is unchecked against measurements. Of its like atoms that share a line, only the one with the hole gives the shift. They differ in the gas, so a step to another member can include a change of atom.", "r²SCAN": -1.17, "RPBE": -1.26, "PBEsol": -1.04}, {"member": "bare Ta(110)", "note": "1s of C in C8H13Pt, bonded to H and 2 C, and to 3 Ta of the surface; counted from free Pt(MeCp)Me3's C bonded to H, 2 C and Pt (the mean of 2 such atoms, at 290.23 eV in r²SCAN, which lie from 290.20 to 290.27); its sort is unchecked against measurements", "r²SCAN": -1.2, "RPBE": -1.26, "PBEsol": -1.09}, {"member": "bare W(110)", "note": "1s of C in C8H13Pt, bonded to H and 2 C, and to 2 W of the surface; counted from free Pt(MeCp)Me3's C bonded to H, 2 C and Pt (the mean of 2 such atoms, at 289.99 eV in r²SCAN); its sort is unchecked against measurements. Of its like atoms that share a line, only the one with the hole gives the shift. They differ in the gas, so a step to another member can include a change of atom.", "r²SCAN": -0.77, "RPBE": -0.89, "PBEsol": -0.73}], "agreement": {"margin": 0.1, "all methods": {"on_each_member's_sign": {"agree": 5, "disagree": 0}, "on_each_pair's_order": {"agree": 7, "disagree": 0, "too_close_to_tell": 3}}, "RPBE against r²SCAN": {"on_each_member's_sign": {"agree": 5, "disagree": 0}, "on_each_pair's_order": {"agree": 7, "disagree": 0, "too_close_to_tell": 3}, "mean_difference": -0.086, "mean_absolute_difference_as_percent_of_the_mean_size": 7.9, "mean_absolute_difference_in_changes_between_members_as_percent_of_their_mean_size": 14.5}, "PBEsol against r²SCAN": {"on_each_member's_sign": {"agree": 5, "disagree": 0}, "on_each_pair's_order": {"agree": 7, "disagree": 0, "too_close_to_tell": 3}, "mean_difference": 0.08, "mean_absolute_difference_as_percent_of_the_mean_size": 10.0, "mean_absolute_difference_in_changes_between_members_as_percent_of_their_mean_size": 55.5}}}, {"quantity": "shift from free Pt(MeCp)Me3's C bonded to 3 C and Pt, in eV", "methods_and_checks": ["Plane-wave PAW DFT in VASP 6.6.1, as the difference of total energies with and without a core hole, corrected on a surface for the hole's periodic images. Each functional takes the same structure, which r²SCAN+rVV10 in our DFT code relaxed, mostly from a learned potential's proposal. Each element's binding energies are tied to one measured line, so the functionals' agreement on their size shows little, and it's their changes between members that test them. The runs have a frozen core, and on our test molecules r²SCAN's 2p shifts of Al, Si, P and S were on average 6 to 7% larger than all-electron PySCF's, by up to 0.6 eV, and some metals' were off by as large a share or more. A small shift whose initial- and final-state parts nearly cancel can be off by a larger one. A member with unlike atoms of an element gives the sort that its note names. Unless the quantity names an element, that atom can be of another element from one member to the next, as the one that binds comes first. Outside metals each face has its own zero, its vacuum level, so a change of binding energy between faces includes that of their potentials, and spectra wouldn't show it as it stands. Members can differ in their site and coverage, and their own records have the known errors."], "members": [{"member": "bare Al(111)", "note": "1s of C in C6H7, bonded to 3 C, and to Al of the surface; counted from free Pt(MeCp)Me3's C bonded to 3 C and Pt; its own record has a doubt; its sort is unchecked against measurements", "r²SCAN": -1.32, "RPBE": -1.41, "PBEsol": -1.38}, {"member": "bare Co(0001)", "note": "1s of C in C7H10Pt, bonded to 3 C and Pt; counted from free Pt(MeCp)Me3's C bonded to 3 C and Pt; its sort is unchecked against measurements", "r²SCAN": -1.3, "RPBE": -1.41, "PBEsol": -1.18}, {"member": "bare Ru(0001)", "note": "1s of C in C6H7, bonded to 3 C, and to Ru of the surface; counted from free Pt(MeCp)Me3's C bonded to 3 C and Pt; its sort is unchecked against measurements", "r²SCAN": -1.3, "RPBE": -1.38, "PBEsol": -1.18}, {"member": "bare Ta(110)", "note": "1s of C in C8H13Pt, bonded to 3 C; counted from free Pt(MeCp)Me3's C bonded to 3 C and Pt; its sort is unchecked against measurements", "r²SCAN": -1.5, "RPBE": -1.68, "PBEsol": -1.54}, {"member": "bare W(110)", "note": "1s of C in C8H13Pt, bonded to 3 C and Pt; counted from free Pt(MeCp)Me3's C bonded to 3 C and Pt; its sort is unchecked against measurements", "r²SCAN": -1.12, "RPBE": -1.26, "PBEsol": -1.08}], "agreement": {"margin": 0.1, "all methods": {"on_each_member's_sign": {"agree": 5, "disagree": 0}, "on_each_pair's_order": {"agree": 5, "disagree": 0, "too_close_to_tell": 5}}, "RPBE against r²SCAN": {"on_each_member's_sign": {"agree": 5, "disagree": 0}, "on_each_pair's_order": {"agree": 7, "disagree": 0, "too_close_to_tell": 3}, "mean_difference": -0.12, "mean_absolute_difference_as_percent_of_the_mean_size": 9.2, "mean_absolute_difference_in_changes_between_members_as_percent_of_their_mean_size": 32.1}, "PBEsol against r²SCAN": {"on_each_member's_sign": {"agree": 5, "disagree": 0}, "on_each_pair's_order": {"agree": 5, "disagree": 0, "too_close_to_tell": 5}, "mean_difference": 0.036, "mean_absolute_difference_as_percent_of_the_mean_size": 5.8, "mean_absolute_difference_in_changes_between_members_as_percent_of_their_mean_size": 66.7}}}, {"quantity": "shift from free Pt(MeCp)Me3's C bonded to 3 H and Pt, in eV", "methods_and_checks": ["Plane-wave PAW DFT in VASP 6.6.1, as the difference of total energies with and without a core hole, corrected on a surface for the hole's periodic images. Each functional takes the same structure, which r²SCAN+rVV10 in our DFT code relaxed, mostly from a learned potential's proposal. Each element's binding energies are tied to one measured line, so the functionals' agreement on their size shows little, and it's their changes between members that test them. The runs have a frozen core, and on our test molecules r²SCAN's 2p shifts of Al, Si, P and S were on average 6 to 7% larger than all-electron PySCF's, by up to 0.6 eV, and some metals' were off by as large a share or more. A small shift whose initial- and final-state parts nearly cancel can be off by a larger one. A member with unlike atoms of an element gives the sort that its note names. Unless the quantity names an element, that atom can be of another element from one member to the next, as the one that binds comes first. Outside metals each face has its own zero, its vacuum level, so a change of binding energy between faces includes that of their potentials, and spectra wouldn't show it as it stands. Members can differ in their site and coverage, and their own records have the known errors."], "members": [{"member": "bare Al(111)", "note": "1s of C in C3H9Pt, bonded to 3 H and Pt; the mean of 2 at -1.76 and 1 at -1.37 in r²SCAN; counted from free Pt(MeCp)Me3's C bonded to 3 H and Pt; its sort is unchecked against measurements", "r²SCAN": -1.63, "RPBE": -1.67, "PBEsol": -1.59}, {"member": "bare Co(0001)", "note": "1s of C in CH3, bonded to 3 H, and to 3 Co of the surface; counted from free Pt(MeCp)Me3's C bonded to 3 H and Pt; its sort is unchecked against measurements", "r²SCAN": -0.7, "RPBE": -0.82, "PBEsol": -0.56}, {"member": "bare Ru(0001)", "note": "1s of C in CH3, bonded to 3 H, and to 3 Ru of the surface; counted from free Pt(MeCp)Me3's C bonded to 3 H and Pt; its sort is unchecked against measurements", "r²SCAN": -0.02, "RPBE": -0.13, "PBEsol": 0.12}, {"member": "bare Ta(110)", "note": "1s of C in CH3, bonded to 3 H, and to 3 Ta of the surface; counted from free Pt(MeCp)Me3's C bonded to 3 H and Pt; its sort is unchecked against measurements", "r²SCAN": -0.42, "RPBE": -0.56, "PBEsol": -0.41}, {"member": "bare W(110)", "note": "1s of C in CH3, bonded to 3 H, and to 3 W of the surface; counted from free Pt(MeCp)Me3's C bonded to 3 H and Pt; its sort is unchecked against measurements", "r²SCAN": -0.22, "RPBE": -0.38, "PBEsol": -0.21}], "agreement": {"margin": 0.1, "all methods": {"on_each_member's_sign": {"agree": 4, "disagree": 1}, "on_each_pair's_order": {"agree": 10, "disagree": 0}}, "RPBE against r²SCAN": {"on_each_member's_sign": {"agree": 4, "disagree": 0, "too_close_to_tell": 1}, "on_each_pair's_order": {"agree": 10, "disagree": 0}, "mean_difference": -0.114, "mean_absolute_difference_as_percent_of_the_mean_size": 19.1, "mean_absolute_difference_in_changes_between_members_as_percent_of_their_mean_size": 7.3}, "PBEsol against r²SCAN": {"on_each_member's_sign": {"agree": 4, "disagree": 0, "too_close_to_tell": 1}, "on_each_pair's_order": {"agree": 10, "disagree": 0}, "mean_difference": 0.068, "mean_absolute_difference_as_percent_of_the_mean_size": 11.4, "mean_absolute_difference_in_changes_between_members_as_percent_of_their_mean_size": 10.5}}}, {"quantity": "shift from free Pt(MeCp)Me3's C bonded to 3 H and C, in eV", "methods_and_checks": ["Plane-wave PAW DFT in VASP 6.6.1, as the difference of total energies with and without a core hole, corrected on a surface for the hole's periodic images. Each functional takes the same structure, which r²SCAN+rVV10 in our DFT code relaxed, mostly from a learned potential's proposal. Each element's binding energies are tied to one measured line, so the functionals' agreement on their size shows little, and it's their changes between members that test them. The runs have a frozen core, and on our test molecules r²SCAN's 2p shifts of Al, Si, P and S were on average 6 to 7% larger than all-electron PySCF's, by up to 0.6 eV, and some metals' were off by as large a share or more. A small shift whose initial- and final-state parts nearly cancel can be off by a larger one. A member with unlike atoms of an element gives the sort that its note names. Unless the quantity names an element, that atom can be of another element from one member to the next, as the one that binds comes first. Outside metals each face has its own zero, its vacuum level, so a change of binding energy between faces includes that of their potentials, and spectra wouldn't show it as it stands. Members can differ in their site and coverage, and their own records have the known errors."], "members": [{"member": "bare Al(111)", "note": "1s of C in C6H7, bonded to 3 H and C; counted from free Pt(MeCp)Me3's C bonded to 3 H and C; its own record has a doubt; its sort is unchecked against measurements. With a hole in every cell the work function is under 2 eV, so the species probably draws too many electrons.", "r²SCAN": -1.14, "RPBE": -1.2, "PBEsol": -1.18}, {"member": "bare Co(0001)", "note": "1s of C in C7H10Pt, bonded to 3 H and C; counted from free Pt(MeCp)Me3's C bonded to 3 H and C; its own record has a doubt; its sort is unchecked against measurements. With a hole in every cell the work function is under 2 eV, so the species probably draws too many electrons.", "r²SCAN": -0.62, "RPBE": -0.69, "PBEsol": -0.52}, {"member": "bare Ru(0001)", "note": "1s of C in C6H7, bonded to 3 H and C; counted from free Pt(MeCp)Me3's C bonded to 3 H and C; its sort is unchecked against measurements", "r²SCAN": -1.3, "RPBE": -1.44, "PBEsol": -1.27}], "agreement": {"margin": 0.1, "all methods": {"on_each_member's_sign": {"agree": 3, "disagree": 0}, "on_each_pair's_order": {"agree": 2, "disagree": 0, "too_close_to_tell": 1}}, "RPBE against r²SCAN": {"on_each_member's_sign": {"agree": 3, "disagree": 0}, "on_each_pair's_order": {"agree": 3, "disagree": 0}, "mean_difference": -0.09, "mean_absolute_difference_as_percent_of_the_mean_size": 8.8, "mean_absolute_difference_in_changes_between_members_as_percent_of_their_mean_size": 11.8}, "PBEsol against r²SCAN": {"on_each_member's_sign": {"agree": 3, "disagree": 0}, "on_each_pair's_order": {"agree": 2, "disagree": 0, "too_close_to_tell": 1}, "mean_difference": 0.03, "mean_absolute_difference_as_percent_of_the_mean_size": 5.6, "mean_absolute_difference_in_changes_between_members_as_percent_of_their_mean_size": 20.6}}}, {"quantity": "shift from the substrate's own line, of a surface atom that the species has changed, in eV", "methods_and_checks": ["Plane-wave PAW DFT in VASP 6.6.1, as the difference of total energies with and without a core hole, corrected on a surface for the hole's periodic images. Each functional takes the same structure, which r²SCAN+rVV10 in our DFT code relaxed, mostly from a learned potential's proposal. Each element's binding energies are tied to one measured line, so the functionals' agreement on their size shows little, and it's their changes between members that test them. The runs have a frozen core, and on our test molecules r²SCAN's 2p shifts of Al, Si, P and S were on average 6 to 7% larger than all-electron PySCF's, by up to 0.6 eV, and some metals' were off by as large a share or more. A small shift whose initial- and final-state parts nearly cancel can be off by a larger one. A member with unlike atoms of an element gives the sort that its note names. Unless the quantity names an element, that atom can be of another element from one member to the next, as the one that binds comes first. Outside metals each face has its own zero, its vacuum level, so a change of binding energy between faces includes that of their potentials, and spectra wouldn't show it as it stands. Members can differ in their site and coverage, and their own records have the known errors."], "members": [{"member": "bare Al(111)", "note": "2p3/2 of surface Al bonded to 3 Al, and to 5 C and Pt of the species; its sort is unchecked against measurements", "r²SCAN": 0.91, "RPBE": 0.9, "PBEsol": 0.91}, {"member": "bare Co(0001)", "note": "2p3/2 of surface Co bonded to 9 Co, and to C of the species; its own record has a doubt; its sort is unchecked against measurements", "r²SCAN": -0.08, "RPBE": -0.13, "PBEsol": -0.13}, {"member": "bare Ru(0001)", "note": "3d5/2 of surface Ru bonded to 9 Ru, and to C of the species; its sort is unchecked against measurements", "r²SCAN": -0.28, "RPBE": -0.26, "PBEsol": -0.24}, {"member": "bare Ta(110)", "note": "4f7/2 of surface Ta bonded to H and 10 Ta, and to C of the species; its sort is unchecked against measurements", "r²SCAN": 0.41, "RPBE": 0.38, "PBEsol": 0.39}, {"member": "bare W(110)", "note": "4f7/2 of surface W bonded to 10 W, and to 2 C and Pt of the species; its sort is unchecked against measurements", "r²SCAN": 0.01, "RPBE": 0.01, "PBEsol": 0.01}], "agreement": {"margin": 0.1, "all methods": {"on_each_member's_sign": {"agree": 3, "disagree": 0, "too_close_to_tell": 2}, "on_each_pair's_order": {"agree": 9, "disagree": 0, "too_close_to_tell": 1}}, "RPBE against r²SCAN": {"on_each_member's_sign": {"agree": 3, "disagree": 0, "too_close_to_tell": 2}, "on_each_pair's_order": {"agree": 9, "disagree": 0, "too_close_to_tell": 1}, "mean_difference": -0.014, "mean_absolute_difference_as_percent_of_the_mean_size": 6.5, "mean_absolute_difference_in_changes_between_members_as_percent_of_their_mean_size": 5.9}, "PBEsol against r²SCAN": {"on_each_member's_sign": {"agree": 3, "disagree": 0, "too_close_to_tell": 2}, "on_each_pair's_order": {"agree": 9, "disagree": 0, "too_close_to_tell": 1}, "mean_difference": -0.006, "mean_absolute_difference_as_percent_of_the_mean_size": 6.5, "mean_absolute_difference_in_changes_between_members_as_percent_of_their_mean_size": 7.0}}}]}